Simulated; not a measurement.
{"formula": "Cs6Br2ClF3", "space_group": "C2/m", "property": "spin–orbit splittings at the band edges", "method": {"name": "r²SCAN with spin–orbit coupling", "program": "dft", "known_error": "In our tests on 11 semiconductors with no atom heavier than tellurium, r²SCAN's split-off energies were typically 5% under the measured ones (in Carrier and Wei, arXiv:cond-mat/0403409), while its gaps are usually too narrow, and its spin splittings have had only one test against measurement (Sakano et al., arXiv:1205.3005)."}, "notes": ["The bands, and so the gap, were made self-consistent with spin–orbit coupling, with no atom moved.", "The crystal has an inversion, which with time reversal keeps every level twofold, so no band's spins are split.", "The remaining notes are on the crystal's structure and ground state.", "The gap of a halide in r²SCAN+rVV10 is typically 25 to 35% too narrow, by our tests."], "values": {"r²SCAN_gap_without_the_coupling_eV": 5.15, "r²SCAN_gap_with_the_coupling_eV": 5.04, "valence_top_at": "Γ", "conduction_bottom_at": "Γ", "valence_spin_splitting_meV": 0, "valence_spin_splitting_coefficient_α_eV_Å": 0, "conduction_spin_splitting_meV": 0, "conduction_spin_splitting_coefficient_α_eV_Å": 0}, "structure": {"cell": {"a": 20.236, "b": 4.523, "c": 9.334, "beta": 105.75}, "sites": [["Cs", "4i", 0.1539, 0, 0.6133], ["Cs", "4i", 0.1756, 0, 0.0527], ["Cs", "4i", 0.489, 0, 0.2695], ["Br", "4i", 0.3327, 0, 0.6657], ["Cl", "2a", 0, 0, 0], ["F", "2c", 0, 0, 0.5], ["F", "4i", 0.3334, 0, 0.1646]], "relaxed_in": "r²SCAN+rVV10", "starting_structure": "a calculated one from the Alexandria database"}, "ground_state": {"method": "r²SCAN+rVV10", "program": "dft", "energy_above_hull_meV_per_atom": 56, "magnetic_order": "none"}, "notes_on_the_results": {"notes": ["Without the coupling, neither edge is a threefold level that lies clear of the other bands, so no split-off energy is given."]}, "run_times": {"this_property": ["r²SCAN single point, 2 runs (12 atoms): 12 s (24 k-points) and 26 s (96 k-points) on 4 vCPUs (Intel Xeon).", "r²SCAN single point with band energies (12 atoms, 24 k-points, bands at 74 k-points): 14 s on 16 vCPUs (Intel Xeon).", "r²SCAN single point with band energies (12 atoms, 24 k-points, bands at 5 k-points): 10 s on 4 vCPUs (Intel Xeon).", "r²SCAN+SOC single point with band energies (12 atoms, 24 k-points, with a search for the band edges over many further k-points): 28 s on 16 vCPUs (Intel Xeon).", "Together these used 14 vCPU-minutes."]}}